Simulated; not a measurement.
{"formula": "Pd2Se3", "space_group": "C2/m", "property": "relaxed structure and formation energy", "method": {"name": "r²SCAN", "program": "dft", "known_error": "On compounds other than oxides and halides in our tests, it missed measured formation enthalpies by 0.06 eV per atom and volumes by 1.6% on average. Its competing phases and elements may have used any of our builds. Put on one zero, their energies agreed within 0.13 meV per atom in nine of ten, but about one magnetic run in fifty ended in another state."}, "notes": ["A learned potential took the relaxation's first steps, and DFT finished it. No distortion of lower symmetry was looked for, except any that an order of spins or orbitals brings, so the crystal may be unstable against one.", "The hull is built from a list of measured and predicted phases of these elements, in the same method. Most of those were relaxed by a learned potential and then loosely by DFT, which in a few left the potential's cell as it was.", "In our tests the cohesive energies of 22 transition metals missed by 0.4 eV per atom on average, and a compound carries its elements' errors in proportion.", "The states at the Fermi level are averaged over about 0.1 eV.", "A label such as Pd1 counts that element's sites, in the structure's order.", "The formation energy is relative to fcc Pd (ferromagnetic in r²SCAN, unlike the real metal; the moments lower that metal by about 10 meV per Pd atom) and trigonal Se."], "values": {"formation_energy_eV_per_atom": -0.24, "energy_above_hull_meV_per_atom": 111, "cohesive_energy_eV_per_atom": 3.4, "band_gap_eV": 0.0, "states_at_fermi_level_per_eV_per_atom": 0.34, "unenhanced_sommerfeld_coefficient_mJ_per_K2_per_mol_of_atoms": 0.79, "density_g_per_cm3": 7.11, "volume_Å3_per_atom": 21.0, "magnetic_order": "none", "dimensions_of_bonding": 3, "is_polar": false, "nearest_neighbours_Å": {"Pd–Se": 2.37}, "neighbours": {"Pd1": "6 Se (4 at 2.48 and 2 at 2.59 Å)", "Pd2": "4 Se (2 at 2.37 and 2 at 2.47 Å) [PdSe₄ square, angles 78 to 102°]", "Pd3": "6 Se at 2.53 to 2.85 Å [PdSe₆ octahedron, uneven bonds, angles 75 to 107°]", "Se1": "4 Pd (2 at 2.53, 1 at 2.59 and 1 at 2.85 Å)", "Se2": "4 Pd (1 at 2.47, 2 at 2.60 and 1 at 2.61 Å)", "Se3": "3 Pd (1 at 2.37 and 2 at 2.48 Å)"}, "shortest_distances_of_other_pairs_Å": {"Pd–Pd": 3.85}, "lowest_mixture_of_other_formulas": [{"formula": "PdSe2", "space_group": "Pbca", "share_of_atoms": 0.6, "formation_energy_eV_per_atom": -0.325, "structure_is_from": "the Materials Project"}, {"formula": "PdSe", "space_group": "P4_2/m", "share_of_atoms": 0.4, "formation_energy_eV_per_atom": -0.389, "structure_is_from": "the Materials Project"}], "energy_above_that_mixture_meV_per_atom": 111}, "structure": {"cell": {"a": 14.983, "b": 3.851, "c": 7.394, "beta": 100.15}, "sites": [["Pd", "2a", 0, 0, 0], ["Pd", "2d", 0, 0.5, 0.5], ["Pd", "4i", 0.2466, 0, 0.7402], ["Se", "4i", 0.1753, 0, 0.0736], ["Se", "4i", 0.3331, 0, 0.4635], ["Se", "4i", 0.4556, 0, 0.176]], "relaxed_in": "r²SCAN", "before_relaxation": {"source": "a calculated one from the Open Quantum Materials Database", "space_group": "C2/m", "cell": {"a": 14.962, "b": 3.863, "c": 7.387, "beta": 100.14}, "sites": [["Pd", "2a", 0, 0, 0], ["Pd", "2d", 0, 0.5, 0.5], ["Pd", "4i", 0.2452, 0, 0.7422], ["Se", "4i", 0.1761, 0, 0.0697], ["Se", "4i", 0.3325, 0, 0.4649], ["Se", "4i", 0.4523, 0, 0.1737]]}}, "notes_on_the_results": {"notes": ["Through its 6 Se, Pd1 shares edges with 2 Pd, and corners with 10 Pd (Pd–Se–Pd 110 to 118°). Through its 4 Se, Pd2 shares corners with 10 Pd (Pd–Se–Pd 115 to 123°). Through its 6 Se, Pd3 shares edges with 6 Pd, and corners with 6 Pd (Pd–Se–Pd 110 to 123°).", "Another structure of this formula, one from OQMD in space group Pmmn, lies 100 meV per atom below the crystal. That structure has a formation energy of −0.341 eV per atom and 24.9 Å³ per atom, and is listed with 10 atoms in its primitive cell. On its own mesh of k-points, that structure's gap is 0.3 eV in r²SCAN (a full calculation, which looks between those k-points, may find it up to 1 eV narrower, or closed).", "No lower state came from starting with parallel or opposed spins."]}, "run_times": {"relaxation_and_ground_state": ["The learned potential PET-MAD, first guess at the structure, which DFT may not use (10 atoms): 16 s on 4 vCPUs (Intel Xeon).", "r²SCAN single point, 3 runs (10 atoms): from 10 s (192 k-points, light settings) to 23 s (48 k-points, spin-polarised) on 4 vCPUs, summing to 48 s.", "r²SCAN single point, 9 runs: from 10 s (10 atoms, 160 k-points, spin-polarised, light settings) to 31 s (10 atoms, 480 k-points) on 16 vCPUs, summing to 2.6 min.", "r²SCAN relaxation (10 atoms, 200 k-points, 6 steps): 25 s on 16 vCPUs (Intel Xeon).", "r²SCAN single point with band energies (10 atoms, 240 k-points, bands at 320 k-points): 41 s on 16 vCPUs (Intel Xeon).", "Together these used 63 vCPU-minutes."]}}